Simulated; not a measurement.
{"formula": "Zr10CrSb5", "space_group": "I422", "property": "relaxed structure and formation energy", "method": {"name": "r²SCAN", "program": "dft", "known_error": "On magnetic metals in our tests, it missed measured formation enthalpies by 0.08 eV per atom and volumes by 2% on average. Its competing phases and elements may have used any of our builds. Put on one zero, their energies agreed within 0.13 meV per atom in nine of ten, but about one magnetic run in fifty ended in another state."}, "notes": ["A learned potential took the relaxation's first steps, and DFT finished it. No distortion of lower symmetry was looked for, except any that an order of spins or orbitals brings, so the crystal may be unstable against one.", "The values with spin–orbit coupling rest on a further run, with no atom moved and the spins started along c. All the others leave it out.", "The hull is built from a list of measured and predicted phases of these elements, in the same method. Most of those were relaxed by a learned potential and then loosely by DFT, which in a few left the potential's cell as it was.", "In our tests the cohesive energies of 22 transition metals missed by 0.4 eV per atom on average, and a compound carries its elements' errors in proportion.", "The states at the Fermi level are averaged over about 0.1 eV.", "A label such as Zr1 counts that element's sites, in the structure's order.", "Our list of phases has no other structure of this formula, so none was compared.", "The relaxed crystal is itself among the listed phases, one from the Materials Project.", "r²SCAN puts the magnetic metals Cr, Fe and Co too low in energy beside many of their compounds, so one that has been made can seem unstable, most of all where that element is among its competing phases. In our tests, the formation energies of CoSb, Co₂P, Zr₂Co, HfCo₂, FeGe, FeSi and Cr₃Si lay about 0.1 to 0.2 eV per atom above measured ones, but those of Pt's alloys with Cr or Fe (CrPt₃, FePt, FePt₃ and Fe₃Pt) lay about as far below.", "r²SCAN can give a metal moments that are too large, or that the real one lacks, and can choose the wrong order."], "values": {"formation_energy_eV_per_atom": -0.681, "energy_above_hull_meV_per_atom": 17, "cohesive_energy_eV_per_atom": 5.25, "band_gap_eV": 0.0, "states_at_fermi_level_per_eV_per_atom": 0.68, "unenhanced_sommerfeld_coefficient_mJ_per_K2_per_mol_of_atoms": 1.6, "density_g_per_cm3": 7.46, "volume_Å3_per_atom": 21.88, "magnetic_order": "antiferromagnetic", "kind_of_order_is_decided_in_this_method": true, "net_moment_μB_per_formula_unit": 0.0, "formation_energy_with_spin_orbit_eV_per_atom": -0.681, "band_gap_with_spin_orbit_eV": 0.0, "states_at_fermi_level_with_spin_orbit_per_eV_per_atom": 0.68, "dimensions_of_bonding": 3, "is_polar": false, "nearest_neighbours_Å": {"Cr–Sb": 2.8, "Zr–Zr": 2.8, "Zr–Cr": 2.91, "Zr–Sb": 2.93}, "neighbours": {"Zr1": "10 Zr (2 at 2.80, 4 at 3.55 and 4 at 3.58 Å) and 4 Sb at 2.93 Å", "Zr2": "1 Cr at 2.91 Å, 5 Sb at 2.96 to 3.29 Å and 9 Zr at 3.21 to 3.65 Å", "Cr": "2 Sb at 2.80 Å and 8 Zr at 2.91 Å", "Sb1": "2 Cr at 2.80 Å and 8 Zr at 2.96 Å", "Sb2": "10 Zr at 2.93 to 3.29 Å"}, "shortest_distances_of_other_pairs_Å": {"Sb–Sb": 3.93}, "lowest_mixture_of_other_formulas": [{"formula": "Zr2Sb", "space_group": "I4/mmm", "share_of_atoms": 0.938, "formation_energy_eV_per_atom": -0.745, "structure_is_from": "the Materials Project"}, {"formula": "Cr", "share_of_atoms": 0.062}], "energy_above_that_mixture_meV_per_atom": 17}, "structure": {"cell": {"a": 11.192, "c": 5.59}, "sites": [["Zr", "4c", 0, 0.5, 0], ["Zr", "16k", 0.0775, 0.2173, 0.7586], ["Cr", "2a", 0, 0, 0], ["Sb", "2b", 0, 0, 0.5], ["Sb", "8j", 0.3373, 0.8373, 0.25]], "relaxed_in": "r²SCAN", "before_relaxation": {"source": "a calculated one from the Materials Project", "space_group": "I422", "cell": {"a": 11.232, "c": 5.583}, "sites": [["Zr", "4c", 0, 0.5, 0], ["Zr", "16k", 0.0769, 0.2133, 0.7618], ["Cr", "2a", 0, 0, 0], ["Sb", "2b", 0, 0, 0.5], ["Sb", "8j", 0.3368, 0.8368, 0.25]]}}, "notes_on_the_results": {"notes": ["The formation energy is relative to ω-Zr (lower in r²SCAN than its usual form), antiferromagnetic bcc Cr and rhombohedral Sb."]}, "run_times": {"relaxation_and_ground_state": ["The learned potential PET-OMat, first guess at the structure, which DFT may not use (16 atoms): 6 s on 4 vCPUs (Intel Xeon).", "r²SCAN single point (16 atoms, 24 k-points, spin-polarised): 26 s on 4 vCPUs (AMD EPYC).", "r²SCAN single point, 7 runs (spin-polarised): from 17 s (16 atoms, 192 k-points, light settings) to 85 s (32 atoms, 96 k-points, light settings) on 16 vCPUs (AMD EPYC), summing to 5.5 min.", "r²SCAN relaxation, 2 runs (spin-polarised): 46 s (16 atoms, 160 k-points, 5 steps) and 69 s (32 atoms, 72 k-points, 4 steps) on 16 vCPUs (AMD EPYC).", "r²SCAN single point with band energies (32 atoms, 160 k-points, bands at 60 k-points, spin-polarised): 2.8 min on 16 vCPUs (AMD EPYC).", "r²SCAN single point with density of states (32 atoms, 32 k-points, 256-point k-mesh for the density of states, spin-polarised): 63 s on 16 vCPUs (AMD EPYC).", "r²SCAN+SOC single point with density of states (32 atoms, 32 k-points, 256-point k-mesh for the density of states): 3.1 min on 16 vCPUs (AMD EPYC).", "Together these used 3.8 vCPU-hours."]}}